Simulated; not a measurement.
{"formula": "YBi12O20", "space_group": "I23", "property": "surface energy and work function", "of": {"face": "(1 0 0)", "termination": "2 O, with 2 Bi at 0.65 Å beneath it as cut"}, "method": {"name": "r²SCAN on a slab", "program": "dft", "known_error": "In our r²SCAN tests, work functions were 0.2 eV too low on average and up to 0.7 (37 faces of 16 crystals), and five elements' mean surface energies within 21% of measurement; compounds' are untested."}, "notes": ["The surface stress is rough: in our test on one face of a metal, it went from 0.8 to 1.9 N/m with the mesh and the thickness.", "The cut parts a slightly buckled plane of atoms, and a face that ends in the whole plane can have very different values.", "The cut breaks 11.5 Bi–O (2.06 to 2.43 Å) bonds per nm², for the two new faces together.", "The slab is bare and stoichiometric. A learned potential (PET-OMat) chose its cut and starting positions, from which r²SCAN relaxed it, with its middle held. A reconstruction may have been missed, and no other thickness was tried.", "The values leave out spin–orbit coupling."], "caution": "Some of these results are doubtful; see the notes after them.", "structure": {"cell": {"a": 10.213}, "sites": [["Y", "2a", 0, 0, 0], ["Bi", "24f", 0.0043, 0.1742, 0.3176], ["O", "8c", 0.1683, 0.1683, 0.1683], ["O", "8c", 0.3768, 0.3768, 0.3768], ["O", "24f", 0.0144, 0.3653, 0.7458]], "relaxed_in": "r²SCAN", "starting_structure": "a calculated one from the Materials Project", "slab": {"atoms": 66, "thickness_A": 10.2, "surface_cell": {"a": 10.21, "b": 10.21, "gamma": 90.0}}}, "values": {"surface_energy_J_per_m2": 0.55, "work_function_eV": 5.07, "tensile_surface_stress_averaged_over_directions_N_per_m": -0.1, "outer_atoms_move_out_from_slab_middle_A": {"O": -0.17}}, "ground_state": {"method": "r²SCAN", "program": "dft", "energy_above_hull_meV_per_atom": 60, "magnetic_order": "none"}, "notes_on_the_results": {"notes": ["Relaxing forms new Bi–O bonds of 2.10 Å in place of severed ones.", "It moves Bi atoms by up to 1.4 Å, so the values are of a face that has rearranged, and may no longer end as it was cut.", "The remaining notes are on the crystal's structure and ground state.", "The ground state's Fermi level lies about 0.1 eV below a gap of about 2.4 eV, with 1 hole between them for every 33 atoms. A functional without exact exchange, or a high symmetry, can spread out a carrier that the real crystal traps."]}, "run_times": {"this_property": ["The learned potential PET-OMat, first guess at the structure, which DFT may not use (33 atoms): 12 s on 4 vCPUs (AMD EPYC).", "The learned potential PET-OMat, screening and relaxations of candidate slabs, 4 runs: from 2.0 min (at most 112 atoms, 3 faces) to 7.9 min (at most 200 atoms, 6 faces) on 16 vCPUs, summing to 14 min.", "r²SCAN relaxation in a fixed cell, 2 runs (132 atoms, 9 k-points, cell with vacuum): 9 s (7 steps) and 25 s (15 steps) on one H100 GPU.", "r²SCAN single point, 2 runs (132 atoms, 16 k-points, cell with vacuum): 2.4 to 8.8 min each on 16 vCPUs (AMD EPYC).", "r²SCAN single point, 2 runs (33 atoms): 8 s (352 k-points) and 10 s (441 k-points) on one H100 GPU.", "r²SCAN single point with band energies (132 atoms, 16 k-points, bands at 14 k-points, cell with vacuum): 17 s on one H100 GPU.", "r²SCAN relaxation in a fixed cell, 2 runs (66 atoms, cell with vacuum): 1.9 min (16 k-points, 8 steps) and 2.9 min (25 k-points, 12 steps) on 16 vCPUs (AMD EPYC).", "r²SCAN single point, 3 runs: from 75 s (66 atoms, 36 k-points, cell with vacuum) to 3.7 min (66 atoms, 49 k-points, cell with vacuum) on 16 vCPUs, summing to 7.6 min.", "Together these used 10 vCPU-hours and 70 s of an H100.", "These runs were for 4 cuts of its faces together."]}}